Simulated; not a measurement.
{"formula": "Tm4Rh7Ge6", "space_group": "Im-3m", "property": "optical response and colour of a metal", "method": {"name": "r²SCAN", "program": "our DFT code", "known_error": "In our tests on 21 metals, its reflectance near 633 nm missed the measured one by 4 percentage points in the median, but by 19 to 28 in copper, TiN and AuAl₂, and in an earlier test by 38 in VN."}, "notes": ["The spectrum is that of independent particles, without local fields or spin–orbit coupling. The free electrons' damping isn't calculated, but taken as 0.1 eV. The transitions between bands are smeared by 0.1 eV, and their lifetimes, which would smooth peaks and dips, are left out.", "A reflectance is a flat surface's at normal incidence, and the colour is that of its mirror reflection in daylight. They and ε are means over polarisations. The film is free-standing and has that mean ε, and the sunlight is AM1.5G. The sphere is far smaller than the wavelength, and a value for a range is a mean over photon energy. The dip is the lowest clear local minimum from 390 to 750 nm, and its place is only rough.", "The 4f electrons of Tm are held in the core, so every transition from or to them is missing.", "The lowest plasmon is taken as the first energy at which ε₁ rises through zero with an ε₂ under 2, or under 5 if that zero is sharp. The strongest peak of energy loss can lie far higher. Over 8 eV ε₁ often grazes zero, so the plasmon can be many eV wide, and another zero could have counted. Its energy hasn't been tested against measurement.", "The remaining notes are on the crystal's structure and ground state.", "Tm is calculated as trivalent, with its 4f electrons held in the core, so their moment and levels are left out. Its PAW file is pslibrary's, regenerated with an added f projector that was set by agreement with VASP."], "structure": {"cell": {"a": 8.277}, "sites": [["Tm", "8c", 0.25, 0.25, 0.25], ["Rh", "2a", 0, 0, 0], ["Rh", "12d", 0.25, 0, 0.5], ["Ge", "12e", 0.32, 0, 0]], "relaxed_in": "r²SCAN", "starting_structure": "a calculated one from the Open Quantum Materials Database"}, "values": {"unscreened_plasma_energy_of_free_electrons_eV": 2.87, "lowest_plasmon_eV": 17.14, "interband_onset_eV": null, "reflectance_percent": {"450 nm": 46, "550 nm": 57, "633 nm": 56, "650 nm": 55}, "permittivity_at_633_nm": {"ε1": 8.7, "ε2": 29}, "dip_in_reflectance": {"wavelength_nm": 440, "reflectance_percent": 44}, "interband_ε2": {"0.5 eV": 48, "0.75 eV": 31, "1 eV": 17, "1.25 eV": 15, "1.5 eV": 19, "2 eV": 29, "3 eV": 16, "5 eV": 9.0}, "colour_CIELAB": {"L*": 80, "a*": -3, "b*": 9, "C*": 10}, "sunlight_absorbed_by_an_opaque_piece_percent": 48, "daylight_through_a_10_nm_film_percent": 18, "absorption_of_a_small_sphere_in_water_um2_per_um3": {"400 to 700 nm": 13, "700 to 1350 nm": 4.1}, "mean_interband_ε2_from_800_to_2500_nm": 23}, "ground_state": {"method": "r²SCAN", "program": "our DFT code", "energy_above_hull_meV_per_atom": 0, "magnetic_order_without_4f_moments": "none"}, "notes_on_the_results": {"notes": ["The mean ε₁ first rises through zero at 0.89 eV, but with an ε₂ of 21 that is too damped to count as a plasmon. The lowest zero that is sharp, or has little loss, is the plasmon at 17.14 eV.", "Up to 8 eV, the mean ε₂ of the transitions between bands has a local peak of 28 at 2.0 eV. It is already over 1 at 0.3 eV, the lowest energy that is looked at, so no onset is given. A clear window, in which it stays under 1 just above the plasmon, is looked for only where the plasmon lies under 5 eV.", "Between 0.5 and 5 eV, a small sphere of it in water absorbs with its most prominent peak at 3.86 eV, where its cross-section for each volume is 40 μm² per μm³ and ε is 0.13 + 9.0i. By 5 eV that cross-section has risen further, to 51. The sphere's plasmon needs ε₁ near −3.5 and a small ε₂."]}, "run_times": {"this_property": ["Our DFT code, r²SCAN single point with independent-particle optics (17 atoms, 6×6×6 k-mesh, 265 bands, k·p interpolation between the k-points): 2.1 min on 4 vCPUs (AMD EPYC)."]}}